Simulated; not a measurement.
{"formula": "La2Mg4RhAu", "space_group": "Amm2", "property": "electric field gradients and quadrupole couplings", "method": {"name": "r²SCAN", "program": "dft", "known_error": "These runs use's own PAW data, which differ from the ground state's."}, "notes": ["The gradients are for atoms at rest. Vzz is the tensor's principal value of largest size. A coupling is the size of eQVzz/h, for the isotope's tabulated quadrupole moment Q (Stone, IAEA, INDC(NDS)-0833, 2021). A site's number counts its element's sites in the structure's order.", "Spin–orbit coupling is left out, which can move the gradients at and beside Au. In our tests it moved some heavy elements' by next to nothing, and Bi's in Bi₂Se₃ by over half."], "caution": "Some of these results are doubtful; see the notes after them.", "structure": {"cell": {"a": 8.186, "b": 4.494, "c": 10.426}, "sites": [["La", "2a", 0, 0, 0], ["La", "2b", 0.5, 0, 0.1088], ["Mg", "4c", 0.1897, 0, 0.7059], ["Mg", "4c", 0.2965, 0, 0.3923], ["Rh", "2a", 0, 0, 0.2506], ["Au", "2b", 0.5, 0, 0.8211]], "relaxed_in": "r²SCAN", "starting_structure": "a calculated one from the Open Quantum Materials Database"}, "values": {"sites": {"La1": {"Vzz_1e21_V_per_m2": -5.61, "asymmetry": 0.05, "isotope": "139La", "quadrupole_coupling_size_MHz": 27.9, "highest_NQR_line_MHz": 5.99}, "La2": {"Vzz_1e21_V_per_m2": 6.85, "asymmetry": 0.42, "isotope": "139La", "quadrupole_coupling_size_MHz": 34.1, "highest_NQR_line_MHz": 7.17}, "Mg1": {"Vzz_1e21_V_per_m2": 0.95, "asymmetry": 0.0, "isotope": "25Mg", "quadrupole_coupling_size_MHz": 4.58, "highest_NQR_line_MHz": 1.37}, "Mg2": {"Vzz_1e21_V_per_m2": -0.92, "asymmetry": 0.07, "isotope": "25Mg", "quadrupole_coupling_size_MHz": 4.42, "highest_NQR_line_MHz": 1.32}, "Rh": {"Vzz_1e21_V_per_m2": 15.5, "asymmetry": 0.48}, "Au": {"Vzz_1e21_V_per_m2": 28.7, "asymmetry": 0.23, "Vzz_axis": "along c (towards a neighbouring La)", "isotope": "197Au", "quadrupole_coupling_size_MHz": 380, "highest_NQR_line_MHz": 192}}}, "ground_state": {"method": "r²SCAN", "program": "dft", "energy_above_hull_meV_per_atom": 0, "magnetic_order": "none"}, "notes_on_the_results": {"notes": ["By Löwdin's projections in the DFT code, Au's d orbitals hold 9.69 electrons, and dxy + dx²−y² − (dxz + dyz)/2 − dz² is +0.05, with z along the axis of Vzz. These counts move charge from anions to cations, so they compare only between sites with like neighbours, and to about 0.03 electron. A positive imbalance makes Vzz more positive, but uneven p orbitals, which aren't counted, often outweigh it.", "The gradient at Au is less sure than the known error says. Those of linear gold(I) were 11 to 38% too small, and those of square-planar gold(III) up to 1.9 mm/s off, most of all where the measured one is near zero.", "At La1, La2, Mg1, Mg2 and Rh, a coarser mesh of k-points may change the gradient by up to a quarter, or by 0.04 × 10²¹ V/m² where it is small."]}, "run_times": {"this_property": ["r²SCAN single point with electric field gradients (8 atoms, 2,000 k-points): 5.5 min on 4 vCPUs (Intel Xeon).", "r²SCAN single point with electric field gradients on a coarser k-mesh as a check (8 atoms, 1,024 k-points): 1.7 min on 4 vCPUs (Intel Xeon).", "r²SCAN single point (8 atoms, 480 k-points): 41 s on 4 vCPUs (AMD EPYC).", "Together these used 31 vCPU-minutes."]}}